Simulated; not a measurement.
{"formula": "VCoSi", "space_group": "Pnma", "property": "surface energy and band edges", "of": {"face": "(1 0 1)", "termination": "VSi, with V at 0.23 Å beneath it as cut"}, "method": {"name": "r²SCAN on a slab", "program": "dft", "known_error": "Magnets with a gap are untested, and on ten faces of other crystals ionisation energies were on average 0.8 eV too low in r²SCAN and 0.4 eV off in HSE06, and up to 1.7 and 1.1 too low."}, "notes": ["Those differ slightly, which adds to the error of any difference between the runs, and can by itself fail a check.", "The slab was started in the crystal's magnetic order, and no other was tried at the face.", "The band edges given are the crystal's own.", "The surface stress is rough: in our test on one face of a metal, it went from 0.8 to 1.9 N/m with the mesh and the thickness.", "The moments are sizes, for each element's outermost atoms, however deep those lie. Each is within a sphere whose radius is about 0.4 of its atom's shortest bond, so a change in that bond at the face changes the value by that alone.", "The slab's atoms weren't shaken in DFT, so any distortion that orders the orbitals at the face may have been missed. In our tests with a U on six faces whose ions have a choice of orbitals, shaking lowered two surface energies, by 12 and 23%.", "The slab is bare and stoichiometric. A learned potential (PET-OMat) chose its cut and starting positions, from which r²SCAN relaxed it, with its middle held. A reconstruction may have been missed.", "The remaining notes are on the crystal's structure and ground state.", "r²SCAN can choose the wrong magnetic order, or give one to a crystal that really has none."], "caution": "Some of these results are doubtful; see the notes after them.", "values": {"surface_energy_J_per_m2": 2.67, "ionisation_energy_eV": 4.3, "electron_affinity_eV": 4.18, "work_function_eV": 4.24, "gap_at_face_eV": 0.0, "tensile_surface_stress_averaged_over_directions_N_per_m": 0.0, "outer_atoms_move_out_from_slab_middle_A": {"V": -0.15, "Si": 0.08}, "moment_within_spheres_of_topmost_atoms_μB": {"V": 1.49}, "their_moment_within_spheres_in_the_crystal_μB": {"V": 1.05}}, "structure": {"cell": {"a": 5.911, "b": 3.584, "c": 6.75}, "sites": [["V", "4c", 0.022, 0.25, 0.184], ["Co", "4c", 0.143, 0.25, 0.5623], ["Si", "4c", 0.2673, 0.25, 0.8811]], "relaxed_in": "r²SCAN", "starting_structure": "a measured one from the Crystallography Open Database", "slab": {"atoms": 60, "thickness_A": 22.2, "surface_cell": {"a": 3.58, "b": 8.97, "gamma": 90.0}}}, "ground_state": {"method": "r²SCAN", "program": "dft", "energy_above_hull_meV_per_atom": 0, "magnetic_order": "antiferromagnetic"}, "notes_on_the_results": {"notes": ["The slab has no gap. That may be because its faces have states of their own, but also because its d or f electrons have filled other orbitals than in the crystal, so all its values are doubtful.", "HSE06 finds no gap in the crystal.", "The cut breaks 18.7 V–Co (2.79 Å), 18.7 V–Si (2.51 to 2.52 Å), 18.7 V–V (3.07 to 3.09 Å) and 6.2 Co–Si (2.27 Å) bonds per nm², for the two new faces together.", "The remaining notes are on the crystal's structure and ground state.", "Calculated moments can open a gap as narrow as this crystal's in one that is really a metal, as r²SCAN's do in TaSe₂, though a real gap may also be wider."]}, "run_times": {"this_property": ["The learned potential PET-OMat, first guess at the structure, which DFT may not use (12 atoms): 13 s on 4 vCPUs (AMD EPYC).", "The learned potential PET-OMat, screening and relaxations of candidate slabs, 3 runs (at most 96 atoms): from 58 s (1 face) to 2.4 min (13 faces) on 16 vCPUs, summing to 4.3 min.", "r²SCAN relaxation in a fixed cell, 7 runs (spin-polarised, cell with vacuum): from 50 s (24 atoms, 28 k-points, 5 steps) to 4.5 min (60 atoms, 24 k-points, 3 steps) on 16 vCPUs (AMD EPYC), summing to 16 min.", "r²SCAN single point, 7 runs (spin-polarised): from 66 s (12 atoms, 1,600 k-points) to 5.3 min (60 atoms, 54 k-points, cell with vacuum) on 16 vCPUs (AMD EPYC), summing to 20 min.", "r²SCAN relaxation in a fixed cell, 2 runs (spin-polarised, cell with vacuum, 4 steps): 58 min (60 atoms, 55 k-points) and 4.9 h (96 atoms, 24 k-points) on 16 vCPUs (AMD EPYC).", "r²SCAN single point (96 atoms, 54 k-points, spin-polarised, cell with vacuum): 53 min on 32 vCPUs (AMD EPYC).", "r²SCAN single point (60 atoms, 112 k-points, spin-polarised, cell with vacuum): 85 min on 16 vCPUs (AMD EPYC).", "HSE06 single point with band energies, 2 runs (12 atoms, 54 k-points, spin-polarised): 15 min (bands at 5 k-points) and 18 min (bands at 8 k-points) on 16 vCPUs (AMD EPYC).", "HSE06 single point (12 atoms, 54 k-points, spin-polarised): 2.4 min on 16 vCPUs (AMD EPYC).", "r²SCAN single point with band energies, 2 runs (12 atoms, bands at 1 k-point, spin-polarised): 14 s (54 k-points) and 25 s (160 k-points) on 4 vCPUs (AMD EPYC).", "Together these used 165 vCPU-hours.", "These runs were for 3 cuts of its faces together."]}}